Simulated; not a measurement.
{"property": "capture of carriers at a defect's level", "host": "zinc-blende GaP", "formula": "GaP", "space_group": "F-43m", "defect": "Ga on a site of P", "symbol": "Ga_P", "level": "(0/-1)", "series": ["Capture at the levels of Ga_P in zinc-blende GaP", "Capture at the (0/-1) level of Ga_P in zinc-blende GaP, alone and with a neighbouring defect", "Capture at the (0/-1) level of defects on a site of P in zinc-blende GaP", "Capture at the (0/-1) level of Ga on an anion's site, in several hosts"], "method": "Every value is calculated by DFT, and not measured, in our plane-wave PAW DFT code. Each is under its method's name: the screened hybrid HSE06; DD-r²SCAN, which is r²SCAN with a share of 1/ε∞ = 0.107 of unscreened exact exchange; the middle-range hybrid HISS; or plain r²SCAN, whose gap is too narrow. The cell has 216 sites, on r²SCAN's lattice, with one mean-value k-point and smooth cutoffs centred on 300 eV (HSE06 and HISS) and 360 eV (DD-r²SCAN and r²SCAN). Each charge's start came from a search of many sites, shapes and spins in r²SCAN and HSE06. HSE06 relaxed those starts. To find two states that a downhill path joins, one charge's structure is then given the other charge and relaxed. Each method relaxed both states at those spins, and followed each along the line through the minima, with closed shells kept unpolarised. Lower electronic states were searched for at both minima's structures, and not at the other points. The points take a looser SCF tolerance than the default, which moved a test's energy by under 0.2 meV. Where the carrier leaves its orbital on the defect, the difference of the two curves is extended as a straight line. Levels have Kumagai and Oba's correction (Phys. Rev. B 89, 195205), and count from that method's own band edges. The ions beyond the cell are added, as a second vibration that a point charge displaces, to the relaxation energies, Huang–Rhys factors, light, barriers and cross-sections. Cross-sections follow Alkauskas, Yan and Van de Walle (Phys. Rev. B 90, 075202), on each method's anharmonic curves. All take HSE06's electron–phonon coupling with the bands within 26 meV of the edge, uncorrected for the cell's charge, and a point charge's Sommerfeld factor at HSE06's harmonic mean mass. That analysis is by our own code. There is no spin–orbit coupling, dispersion term, vibrational entropy or narrowing of the gap by vibrations.", "lab_check": {"result": "This kind missed most of the marks that were set before it was compared with measurements. Only its levels passed. The figures are HSE06's, mostly for Si, Ge and GaN, and no gate oxide or silicon nitride was checked.", "levels": "Passed in HSE06 and DD-r²SCAN, and missed in the other two. 55 of 57 were found, and missed by 0.13 eV on average (10% of the gap), and by up to 0.67. DD-r²SCAN's missed by 0.13, HISS's by 0.18 and r²SCAN's by 0.28. Differences within a host missed by 0.14 eV, which is 90% of their mean size, though those over 0.2 eV had the right sign in 93% of pairs. The only three in oxides (Ga₂O₃ and ZnO) were all about 0.4 eV too shallow (34 to 71% of their depth). HSE06's gaps of GaN and AlN are 8% too narrow, and the other hybrids' 5 to 16% too wide. Oxides' gaps may be further off.", "relaxation_energies": "Missed. 20 were too large by 0.17 eV on average (53% of the measured mean), as an offset and not a factor, and the other hybrids' were larger still. In GaN about 0.07 eV of that comes from how the measured ones are defined. Changes within a host were good to 28%, and those over 0.1 eV had the right sign in 96% of pairs. Ten phonon energies were 37% too low, largely as they leave out the ions beyond the cell.", "light": "Missed. All 16 energies were too low, by 0.45 eV on average (17%; DD-r²SCAN's missed by 12% and HISS's by 11%) and by up to 1.3 in ZnO, though changes over 0.2 eV within a host all had the right sign. Ten widths in GaN were within 11% on average, but their order was unreliable.", "cross_sections": "Missed badly. 30 of 44 got a value. The 16 that release under three times their relaxation energy were off by a median factor of 10, and by up to 10⁵. The other 14 were off by a median factor of about 6,000, and by up to 10¹⁰ or more, nearly all too low, as were all 7 at attractive centres.", "barriers": "Missed. The cross-sections' own had a value for only 11, which missed by 0.02 eV on average, or as much as their size. Of the 16 classical barriers on the curves, 8 were under 0.1 eV, and the rest were 0.12 to 2.3 eV. So a high barrier or a small cross-section here doesn't show that the real capture is slow."}, "known_error": "A random sample, of 69 levels of 25 defects, was repeated in HSE06 in a cell about twice as large, at one k-point. In gaps over 2 eV the levels moved by 0.3% of the gap on average, the relaxation energies by 1.5% of their mean and the barriers by 5% of theirs. In narrower gaps those were 1.3%, 7% and 27%, the last mostly in a few cases. Cross-sections typically moved under twofold, but at worst by over 10⁵ (in Ge). By the later, fuller set of those repeats, about one in nine distances between the minima, and one in seven Huang–Rhys factors, moved by 10% or more. Searching 26 crossings in all coordinates changed their barriers by about 20% of their mean, and lowered 5 by over 0.1 eV. In a small cell, VASP's HSE06 repeated 172 sums of the two relaxation energies to 0.3% of their mean in the wider gaps, and to 0.5% in the narrower. In one more it ended in another electronic state, and was 55% higher. A barrier that rests on an extended curve is rough. Searching 47 defects again, with three times the random moves, found a state that was over 0.1 eV lower at 5 of their 154 stable charges (3%), all in oxides.", "definitions": "Q is the mass-weighted distance along the straight line from the higher charge's minimum (x = 0) to the lower's (x = 1). A charge's relaxation energy is its energy at the other's structure above its own minimum. Its phonon energy is from the cell's curvature along Q about that minimum, and its Huang–Rhys factor counts the phonons in its relaxation. A barrier on the curves is the least classical energy at which the two states meet, with the carrier at its band's edge. Tunnelling or a crossing off the line can make a real activation energy far lower, and a repulsive centre's field adds to it. Marcus's is (released − λ)²/4λ, for the mean relaxation energy λ, where the two are within twofold. A capture is inverted if it releases more than the final charge's relaxation energy. Light's energies are vertical ones, between the level and that band's edge. They're given where they lie in the gap and both charges keep the carrier on the defect, and don't show that it glows. A width is at half height, for a Gaussian. It takes one vibration along the line for all those in the cell, and so is narrower than they would give wherever soft and stiff ones both take part. A cross-section is for direct capture by many phonons alone, into one final structure, and is the coefficient over √(3kT/m), with the density-of-states mass. It leaves out capture through excited or hydrogen-like states, other vibrations, Auger capture and light, so a real one can be far larger. The carrier is taken to be in its band, though many oxides trap holes by themselves. A host's atom between the sites, with an empty site beside it, has sometimes just swung aside by about 1 Å, with its bonds whole. A small v is a vacancy.", "notes_with_values_in_HSE06_unless_they_name_another_method": ["Some of these results are doubtful; see the notes after them."], "band_gap_eV": {"HSE06": 2.26, "DD-r²SCAN": 2.35, "HISS": 2.54, "r²SCAN": 1.85}, "level_above_valence_band_eV": {"HSE06": 0.86, "DD-r²SCAN": 0.86, "HISS": 1.01, "r²SCAN": 0.61}, "distance_between_the_minima_u½Å": {"HSE06": 2.27, "DD-r²SCAN": 2.17, "HISS": 2.29, "r²SCAN": 2.05}, "longest_move_of_an_atom_Å": {"HSE06": 0.12, "DD-r²SCAN": 0.12, "HISS": 0.12, "r²SCAN": 0.12}, "part_of_each_relaxation_energy_from_ions_beyond_the_cell_eV": 0.02, "states": [{"charge": 0, "net_spin_μB": 2, "structure_in_HSE06": "One Ga lies on a 4-fold site of P, with 4 Ga at 2.37 to 2.51 Å.", "relaxation_energy_eV": {"HSE06": 0.26, "DD-r²SCAN": 0.24, "HISS": 0.29, "r²SCAN": 0.2}, "phonon_energy_meV": {"HSE06": 19, "DD-r²SCAN": 19, "HISS": 20, "r²SCAN": 19}, "Huang_Rhys_factor": {"HSE06": 13.0, "DD-r²SCAN": 12.0, "HISS": 14.0, "r²SCAN": 10.0}}, {"charge": -1, "net_spin_μB": 1, "structure_in_HSE06": "One Ga lies on a 4-fold site of P, with 4 Ga at 2.36 to 2.53 Å.", "relaxation_energy_eV": {"HSE06": 0.29, "DD-r²SCAN": 0.28, "HISS": 0.34, "r²SCAN": 0.24}, "phonon_energy_meV": {"HSE06": 22, "DD-r²SCAN": 22, "HISS": 24, "r²SCAN": 21}, "Huang_Rhys_factor": {"HSE06": 13.0, "DD-r²SCAN": 12.0, "HISS": 14.0, "r²SCAN": 11.0}}], "electron_capture": {"reaction": "Ga_P(0) + e⁻ → Ga_P(-1)", "centre": "neutral", "energy_released_eV": {"HSE06": 1.4, "DD-r²SCAN": 1.49, "HISS": 1.53, "r²SCAN": 1.24}, "barrier_rests_on_an_extended_curve_in": "HSE06, DD-r²SCAN, HISS and r²SCAN", "Marcus's_barrier_eV": {"HSE06": 1.16, "DD-r²SCAN": 1.44, "HISS": 1.16, "r²SCAN": 1.19}, "emitted_light_eV": {"HSE06": 1.11, "DD-r²SCAN": 1.21, "HISS": 1.19, "r²SCAN": 1.0}, "its_width_at_0_K_eV": {"r²SCAN": 0.18}, "absorbed_light_that_frees_the_carrier_eV": {"HSE06": 1.66, "DD-r²SCAN": 1.73, "HISS": 1.82, "r²SCAN": 1.44}, "doubts_on_the_cross_section": "In HSE06 the capture releases over three times its relaxation energy, where one vibration gives far too little, and other routes usually take over.", "direct_multiphonon_cross_section_at_300_K_cm²": {"HSE06": "under 1e-24", "DD-r²SCAN": "under 1e-24", "HISS": "under 1e-24", "r²SCAN": "under 1e-24"}, "in_HSE06": {"coupling_eV_per_u½Å": 0.0027, "coupling_taken_at": "Ga_P(-1)", "Sommerfeld_factor_at_300_K": 1.0}}, "hole_capture": {"reaction": "Ga_P(-1) + h⁺ → Ga_P(0)", "centre": "attractive", "energy_released_eV": {"HSE06": 0.86, "DD-r²SCAN": 0.86, "HISS": 1.01, "r²SCAN": 0.61}, "barrier_rests_on_an_extended_curve_in": "HSE06, DD-r²SCAN, HISS and r²SCAN", "Marcus's_barrier_eV": {"HSE06": 0.31, "DD-r²SCAN": 0.35, "HISS": 0.39, "r²SCAN": 0.17}, "emitted_light_eV": {"HSE06": 0.6, "DD-r²SCAN": 0.62, "HISS": 0.72, "r²SCAN": 0.41}, "its_width_at_0_K_eV": {"HSE06": 0.17, "DD-r²SCAN": 0.17, "HISS": 0.19, "r²SCAN": 0.15}, "absorbed_light_that_frees_the_carrier_eV": {"HSE06": 1.15, "DD-r²SCAN": 1.15, "HISS": 1.35, "r²SCAN": 0.85}, "doubts_on_the_cross_section": "In HSE06 the capture releases over three times its relaxation energy, where one vibration gives far too little, and other routes usually take over. An attractive centre often captures much faster through its hydrogen-like states.", "direct_multiphonon_cross_section_at_300_K_cm²": {"HSE06": 1.7e-18, "DD-r²SCAN": 4.7e-19, "HISS": 1e-19, "r²SCAN": 1.4e-16}, "its_range_among_the_hybrids_in_decades": 1.2, "in_HSE06": {"coupling_eV_per_u½Å": 0.035, "coupling_taken_at": "Ga_P(-1)", "Sommerfeld_factor_at_300_K": 6.8, "coefficient_at_300_K_cm³_per_s": 2.5e-11, "cross_section_cm²": {"150 K": 5.5e-20, "450 K": 1.9e-17}, "its_activation_energy_near_300_K_eV": 0.15}}, "agreement_between_methods": {"the_level_lies": {"in the gap's lower half": "HSE06, DD-r²SCAN, HISS and r²SCAN"}, "the_lower_barrier_on_the_curves_is": {"the hole's": "HSE06, DD-r²SCAN, HISS and r²SCAN"}, "the_electron's_capture_is": {"inverted": "HSE06, DD-r²SCAN, HISS and r²SCAN"}, "the_hole's_capture_is": {"inverted": "HSE06, DD-r²SCAN, HISS and r²SCAN"}, "range_of_λ_among_the_hybrids_as_percent_of_its_mean": 19}, "atoms_in_HSE06": {"orbital_that_takes_the_carrier": "By Löwdin's projections at x = 0.5 and one k-point, which can make like atoms differ, it has 26% on Ga1 (mostly p), 14% on Ga5 (mostly p), 14% on Ga3 (mostly p), 5% on P4 (mostly p) and 5% on P2 (mostly p), and 6% on the half of the atoms that is furthest from the defect.", "bonds_and_near_distances_that_change_most_Å_from_0_to_-1": ["Ga5–Ga1 2.508 → 2.371", "Ga3–Ga1 2.502 → 2.369", "Ga5–P3 2.360 → 2.401", "P1–Ga3 2.362 → 2.400", "P4–Ga7 2.368 → 2.332", "Ga6–P2 2.368 → 2.332"], "columns": "atom | place at x = 0, in Å from the defect's middle | move to x = 1, in Å | moments at x = 0 and 1, in μB | Bader charges likewise", "nearest_atoms": ["Ga1 | 0.00 0.00 0.00 | 0.00 0.09 0.00 | 0.50 0.24 | -0.07 -0.07", "Ga2 | 1.37 -1.37 1.36 | -0.05 0.01 -0.05 | 0.02 0.02 | 0.65 0.63", "Ga3 | -1.50 1.50 1.32 | 0.01 -0.12 -0.02 | 0.20 0.04 | 0.72 0.64", "Ga4 | -1.50 -1.32 -1.50 | 0.03 -0.01 0.03 | 0.20 0.23 | 0.72 0.73", "Ga5 | 1.33 1.50 -1.50 | -0.02 -0.12 0.01 | 0.20 0.04 | 0.72 0.64", "P1 | -0.04 2.77 2.67 | -0.04 -0.01 0.00 | 0.06 0.04 | -0.95 -0.96", "P2 | -2.77 0.05 2.67 | -0.05 0.01 0.05 | 0.06 0.00 | -0.95 -0.97", "P3 | 2.68 2.78 -0.05 | -0.01 -0.01 -0.04 | 0.06 0.04 | -0.95 -0.96", "P4 | 2.68 0.04 -2.78 | 0.05 0.01 -0.05 | 0.06 0.00 | -0.95 -0.97", "Ga6 | -4.14 1.41 4.04 | -0.03 0.00 0.03 | 0.02 0.00 | 0.96 0.96", "Ga7 | 4.04 1.41 -4.14 | 0.03 0.00 -0.03 | 0.02 0.00 | 0.96 0.96"]}, "curves_in_HSE06": {"columns": "x | Q in u½Å | the cell's energy in eV above its own minimum, of Ga_P(0) | of Ga_P(-1). Brackets mark a point that the curve leaves out, as one charge's electrons are changing their state there or before it, and a dash one that wasn't obtained.", "points": ["-3.76 | -8.54 | 2.570 | –", "-2.69 | -6.11 | 1.383 | –", "-1.71 | -3.88 | 0.583 | –", "-0.79 | -1.80 | 0.131 | (0.533)", "0.00 | 0.00 | 0.000 | (0.268)", "0.25 | 0.57 | 0.014 | 0.154", "0.50 | 1.14 | 0.057 | 0.070", "0.75 | 1.71 | 0.129 | 0.018", "1.00 | 2.27 | 0.232 | 0.000", "1.70 | 3.87 | (0.574) | 0.150", "2.40 | 5.45 | – | 0.611", "3.10 | 7.04 | – | 1.403", "3.83 | 8.72 | – | 2.593"]}, "host_crystal": {"primitive_cell_Å": ["2.7260 -2.7260 0.0000", "-2.7260 0.0000 -2.7260", "2.7260 2.7260 0.0000"], "supercell_matrix": [[-3, -6, -3], [-3, 0, 3], [-3, 0, -3]], "nearest_image_Å": 16.4, "means_over_directions_in_r²SCAN": {"optical_permittivity": 9.38, "static_permittivity": 11.4, "mean_longitudinal_optical_phonon_meV": 49}, "masses_of_one_band_and_valley_in_HSE06": {"electron": {"density_of_states": 0.38, "harmonic_mean": 0.3}, "hole": {"density_of_states": 0.66, "harmonic_mean": 0.23}}}, "notes_on_the_results": {"notes_with_values_in_HSE06_unless_they_name_another_method": ["In the search for starts Ga_P(0) had another spin within 0.1 eV, so its spin is undecided.", "In HSE06, DD-r²SCAN and HISS the carrier changes its orbital on the defect between the minima. The curves keep to one orbital, so barriers beyond that change are less sure.", "In this host bonds that should be equal can come out slightly unequal. "]}, "run_times": ["HSE06 relaxation and search for lower electronic states in our DFT code, 3 runs (216 atoms): 40 to 56 s each on one H100.", "HSE06 in our DFT code: both charges' relaxations, the points of both curves, and the searches for lower electronic states (216 atoms): 420 s on one H100.", "HSE06 relaxation of the perfect supercell, and band edges in the primitive cell, in our DFT code (216 atoms): 12 s on one H100.", "HSE06 electron–phonon couplings with the band edges in our DFT code (216 atoms): 313 s on one H100.", "DD-r²SCAN in our DFT code: both charges' relaxations, the points of both curves, and the searches for lower electronic states (216 atoms): 468 s on one H100.", "DD-r²SCAN relaxation of the perfect supercell, and band edges in the primitive cell, in our DFT code (216 atoms): 23 s on one H200.", "HISS in our DFT code: both charges' relaxations, the points of both curves, and the searches for lower electronic states (216 atoms): 497 s on one H100.", "HISS relaxation of the perfect supercell, and band edges in the primitive cell, in our DFT code (216 atoms): 26 s on one H100.", "r²SCAN in our DFT code: both charges' relaxations, the points of both curves, and the searches for lower electronic states (216 atoms): 3,164 s on 32 vCPUs (AMD EPYC 9755).", "r²SCAN relaxation of the perfect supercell, and band edges in the primitive cell, in our DFT code (216 atoms): 112 s on 32 vCPUs (Intel Xeon)."]}